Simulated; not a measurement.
{"formula": "La6YMg2", "space_group": "Fmmm", "property": "relaxed structure and formation energy", "method": {"name": "r²SCAN", "program": "dft", "known_error": "On alloys and other crystals with few anions or none in our tests, it missed measured formation enthalpies by 0.05 eV per atom and volumes by 1.5% on average. Its competing phases and elements may have used any of our builds. Put on one zero, their energies agreed within 0.13 meV per atom in nine of ten, but about one magnetic run in fifty ended in another state."}, "notes": ["The hull is built from a list of measured and predicted phases of these elements, in the same method. Most of those were relaxed by a learned potential and then loosely by DFT, which in a few left the potential's cell as it was.", "In our tests the cohesive energies of 22 transition metals missed by 0.4 eV per atom on average, and a compound carries its elements' errors in proportion.", "The states at the Fermi level are averaged over about 0.1 eV.", "A label such as La1 counts that element's sites, in the structure's order.", "The formation energy is relative to double hcp La, hcp Y (ferromagnetic in r²SCAN, unlike the real metal; the moments lower that metal by about 40 meV per Y atom) and hcp Mg.", "Our list of phases has no other structure of this formula, so none was compared."], "caution": "Some of these results are doubtful; see the notes after them.", "structure": {"cell": {"a": 5.75, "b": 12.48, "c": 17.481}, "sites": [["La", "8h", 0, 0.3367, 0], ["La", "16m", 0, 0.1511, 0.1735], ["Y", "4a", 0, 0, 0], ["Mg", "8i", 0, 0, 0.3431]], "relaxed_in": "r²SCAN", "before_relaxation": {"source": "a calculated one from the Alexandria database", "space_group": "Fmmm", "cell": {"a": 5.781, "b": 12.096, "c": 17.524}, "sites": [["La", "8h", 0, 0.3394, 0], ["La", "16m", 0, 0.1526, 0.1728], ["Y", "4a", 0, 0, 0], ["Mg", "8i", 0, 0, 0.341]]}}, "values": {"formation_energy_eV_per_atom": -0.008, "energy_above_hull_meV_per_atom": 59, "cohesive_energy_eV_per_atom": 3.47, "band_gap_eV": 0.0, "states_at_fermi_level_per_eV_per_atom": 1.26, "unenhanced_sommerfeld_coefficient_mJ_per_K2_per_mol_of_atoms": 2.98, "density_g_per_cm3": 5.14, "volume_Å3_per_atom": 34.84, "magnetic_order": "ferrimagnetic", "kind_of_order_is_decided_in_this_method": false, "net_moment_μB_per_formula_unit": 1.43, "dimensions_of_bonding": 3, "is_polar": false, "nearest_neighbours_Å": {"La–Mg": 3.42, "La–Y": 3.52}, "neighbours": {"La1": "2 Mg at 3.42 Å, 3 Y (2 at 3.52 and 1 at 4.20 Å) and 9 La at 3.60 to 4.18 Å", "La2": "3 Mg (2 at 3.45 and 1 at 3.51 Å), 1 Y at 3.57 Å and 9 La at 3.64 to 4.18 Å", "Y": "10 La (4 at 3.52, 4 at 3.57 and 2 at 4.20 Å) and 4 Mg at 3.97 Å", "Mg": "8 La (2 at 3.42, 4 at 3.45 and 2 at 3.51 Å) and 2 Y at 3.97 Å"}, "lowest_mixture_of_other_formulas": [{"formula": "La4Mg", "space_group": "I4/mmm", "share_of_atoms": 0.741, "formation_energy_eV_per_atom": -0.065, "structure_is_from": "the Materials Project"}, {"formula": "LaMg", "space_group": "Pm-3m", "share_of_atoms": 0.148, "formation_energy_eV_per_atom": -0.125, "structure_is_from": "the Materials Project"}, {"formula": "Y", "share_of_atoms": 0.111}], "energy_above_that_mixture_meV_per_atom": 59}, "notes_on_the_results": {"notes": ["DFT reaches this structure both by itself and after a learned potential has taken the relaxation's first steps. No distortion of lower symmetry was looked for, except any that an order of spins or orbitals brings, so the crystal may be unstable against one.", "The magnetic order is undecided, since the lowest states are too close to rank with confidence. DFT often gives a metal weak moments that the real one lacks, so this one's may not be real."]}, "run_times": {"relaxation_and_ground_state": ["The learned potential PET-MAD, first guess at the structure, which DFT may not use (9 atoms): 12 s on 4 vCPUs (AMD EPYC).", "r²SCAN single point, 16 runs (9 atoms): from 12 s (96 k-points, light settings) to 2.8 min (96 k-points, spin-polarised, light settings) on 4 vCPUs (AMD EPYC), summing to 21 min.", "r²SCAN single point, 14 runs (spin-polarised): from 16 s to 83 s (both of those: 18 atoms, 48 k-points, light settings) on 16 vCPUs (AMD EPYC), summing to 9.3 min.", "r²SCAN relaxation, 2 runs (9 atoms, spin-polarised): 25 s (75 k-points, 4 steps) and 1.9 min (160 k-points, 10 steps) on 16 vCPUs (AMD EPYC).", "r²SCAN single point with band energies (9 atoms, 324 k-points, bands at 147 k-points, spin-polarised): 87 s on 16 vCPUs (AMD EPYC).", "Together these used 4.9 vCPU-hours."]}}